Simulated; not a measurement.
{"formula": "VCo4Pt", "space_group": "P6/mmm", "property": "plasma frequency and Fermi velocity", "method": {"name": "r²SCAN", "program": "The DFT code and BoltzTraP2 26.3.1", "known_error": "In our tests on 28 metals, its plasma frequencies missed the measured ones by 13% in the median and were mostly too high, most of all in the magnets Fe and FeSn, at 1.7 and 2.6 times the measured."}, "notes": ["BoltzTraP2 interpolated the bands from 560 irreducible k-points. The sums over the Fermi surface are at 300 K, without spin–orbit coupling. The plasma frequency is Drude's, unscreened. All electrons are taken to have one mean free path λ, which isn't calculated. Correlations that make electrons heavier are left out.", "These are the figures of the magnetic order that is given, and can change much with that order.", "The remaining notes are on the crystal's structure and ground state.", "r²SCAN puts the magnetic metals Cr, Fe and Co too low in energy beside many of their compounds, so one that has been made can seem unstable, most of all where that element is among its competing phases.", "r²SCAN can give a metal moments that are too large, or that the real one lacks, and can choose the wrong order."], "structure": {"cell": {"a": 4.062, "c": 5.068}, "sites": [["V", "1a", 0, 0, 0], ["Co", "4h", "1/3", "2/3", 0.2442], ["Pt", "1b", 0, 0, 0.5]], "relaxed_in": "r²SCAN", "starting_structure": "a calculated one from the Alexandria database"}, "values": {"plasma_frequency_eV": 4.99, "rms_fermi_velocity_1e5_m_per_s": 3.84, "resistivity_times_mean_free_path_1e-16_ohm_m2": 9.15, "lowest_plasma_frequency_eV": 4.31, "highest_plasma_frequency_eV": 5.3, "resistivity_times_mean_free_path_along_best_axis_1e-16_ohm_m2": 8.25, "resistivity_times_mean_free_path_along_worst_axis_1e-16_ohm_m2": 11.7, "spin_polarisation_of_current_percent": 39}, "ground_state": {"method": "r²SCAN", "program": "dft", "energy_above_hull_meV_per_atom": 132, "magnetic_order": "ferrimagnetic"}, "notes_on_the_results": {"notes": ["The plasma frequency is 5.30 eV in the ab plane and 4.31 along c, with a root mean square of 4.99.", "The resistivity times λ is 8.25 × 10⁻¹⁶ Ω m² in the ab plane and 11.7 along c, with a harmonic mean of 9.15.", "The mean plasma frequency is 4.15 eV for the majority spin and 2.76 eV for the minority spin, which add in squares. In these sums the two spins have 0.21 and 0.57 states per eV and atom, with root-mean-square velocities of 6.12 and 2.50 × 10⁵ m/s. With one relaxation time, the current's spin polarisation is 39%, in favour of the majority spin."]}, "run_times": {"this_property": ["r²SCAN single point with band energies (6 atoms, 1,440 k-points, bands at 95 k-points, spin-polarised): 50 s on 4 vCPUs (Intel Xeon).", "r²SCAN single point with band energies, 4 runs (6 atoms, 1,440 k-points, spin-polarised): from 8 s (bands at 210 k-points) to 24 s (bands at 320 k-points) on 16 vCPUs, summing to 51 s.", "BoltzTraP2, band interpolation and Boltzmann transport, 3 runs (6 atoms): from 17 s (10 bands, 95 irreducible k-points) to 22 s (11 bands, 560 irreducible k-points) on 4 vCPUs (AMD EPYC), summing to 56 s.", "Together these used 21 vCPU-minutes."]}}